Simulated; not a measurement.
{"formula": "Pb2PtO4", "space_group": "Pbam", "property": "Bader charges", "method": {"name": "r²SCAN, with Bader's analysis of the density", "program": "our DFT code", "known_error": "In our tests on over 100 crystals, our DFT code's and VASP's mean charges of an element differed by 0.01 e in the median, and by about 0.3 e at most, in perchlorates, where our DFT code's match a calculation with all the electrons."}, "notes": ["Sites are numbered by element in the order of the structure's list, and are given only where an element's atoms differ by 0.05 e or more.", "A Bader charge is not an oxidation state: in a salt it's usually smaller, and in an alloy it also counts how the atoms share the space.", "Our own script averages the atoms' charges, and gives any maximum of the density on a bond between two like atoms of a non-metal or metalloid to those atoms.", "The values leave out spin–orbit coupling."], "caution": "The crystal's structure or ground state is in some doubt; see the notes after the results.", "structure": {"cell": {"a": 8.065, "b": 9.086, "c": 6.311}, "sites": [["Pb", "4g", 0.114, 0.3277, 0], ["Pb", "4h", 0.1419, 0.6542, 0.5], ["Pt", "4e", 0, 0, 0.2508], ["O", "4g", 0.1058, 0.8948, 0], ["O", "4h", 0.124, 0.91, 0.5], ["O", "8i", 0.1675, 0.1649, 0.2498]], "relaxed_in": "r²SCAN", "starting_structure": "a measured one from the Crystallography Open Database"}, "values": {"mean_charges_e": {"Pb": 1.29, "Pt": 1.6, "O": -1.05}, "charges_of_unlike_sites_e": {"O1": -1.0, "O2": -0.98, "O3": -1.1}, "mean_basin_volumes_Å3": {"Pb": 25.2, "Pt": 13.0, "O": 13.0}}, "ground_state": {"method": "r²SCAN", "program": "our DFT code", "energy_above_hull_meV_per_atom": 5, "magnetic_order": "none"}, "notes_on_the_results": {"notes": ["The remaining notes are on the crystal's structure and ground state.", "The ground state's band edges weren't searched for again with spin–orbit coupling, so its gap with that may be too wide.", "In our tests on compounds of Rh, Ir, Pd, Pt or Au with oxygen or a halogen, so narrow a gap in r²SCAN was typically 45 to 65% narrower than HSE06's, which may itself be too wide."]}, "run_times": {"this_property": ["Our DFT code, r²SCAN single point with Bader charges (28 atoms, 80 k-points): 18 s on 16 vCPUs (AMD EPYC)."]}}